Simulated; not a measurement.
{"formula": "ZrCr6Ge6", "space_group": "Amm2", "property": "magnetic ground state among collinear orders", "method": {"name": "r²SCAN", "program": "dft", "known_error": "On metals of V to Ni other than oxides and halides in our tests, it told rightly whether a magnet has a net moment or is an antiferromagnet in 82 of 96, made strong magnets' net moments 14% too large on average, and gave moments to 13 of 22 that have no magnetic order. Its competing phases and elements may have used any of our builds. Put on one zero, their energies agreed within 0.13 meV per atom in nine of ten, but about one magnetic run in fifty ended in another state."}, "notes": ["The moments are spins alone, and a site's is that within a sphere whose radius is about 0.4 of its atom's shortest bond.", "A label such as Cr1 counts that element's sites, in the structure's order.", "r²SCAN puts the magnetic metals Cr, Fe and Co too low in energy beside many of their compounds, so one that has been made can seem unstable, most of all where that element is among its competing phases.", "Plain r²SCAN's moments in the antiferromagnetic metals that we tested were about right where the measured ones are large, but 1 to 2 μB too high where those are about 2 μB or less. Plain r²SCAN also gives moments, small or large, to many metals that have no magnetic order.", "r²SCAN's large moments on Cr made several metals' volumes over 5% too large in our tests."], "caution": "Some of these results are doubtful; see the notes after them.", "values": {"magnetic_order": "antiferromagnetic", "kind_of_order_is_decided_in_this_method": true, "net_moment_μB_per_formula_unit": 0.0, "site_moments_μB": {"Zr": [0.13, -0.13], "Cr1": [2.57, -2.57], "Cr2": [2.55, -2.55], "Ge3": [0.04, -0.04], "Ge1": [0.05, -0.05]}, "list_of_orders": [{"order": "the ground state's order (spins opposed in 2/3 of the Cr–Cr pairs at 2.62 Å, none at 4.14 Å and 1/3 at 4.54 Å)", "energy_meV_per_magnetic_atom": -261}, {"order": "spins opposed in 2/3 of the Cr–Cr pairs at 2.62 Å, half at 4.14 Å and 1/3 at 4.54 Å", "energy_meV_per_magnetic_atom": -245}, {"order": "spins opposed in 2/3 of the Cr–Cr pairs at 2.62 Å, none at 4.14 Å and 2/3 at 4.54 Å", "energy_meV_per_magnetic_atom": -242}, {"order": "spins opposed in 2/3 of the Cr–Cr pairs at 2.62 Å, all at 4.14 Å and 2/3 at 4.54 Å", "energy_meV_per_magnetic_atom": -212}, {"order": "parallel spins", "energy_meV_per_magnetic_atom": 0}]}, "structure": {"cell": {"a": 8.27, "b": 9.173, "c": 5.178}, "sites": [["Zr", "2a", 0, 0, 0], ["Cr", "4c", 0.2486, 0, 0.4866], ["Cr", "8f", 0.251, 0.2435, 0.2685], ["Ge", "4c", 0.3415, 0, 0.9853], ["Ge", "4d", 0, 0.1645, 0.5151], ["Ge", "4e", 0.5, 0.1612, 0.5193]], "relaxed_in": "r²SCAN", "starting_structure": "a calculated one, made by putting other elements into a structure from the Materials Project or the Crystallography Open Database and relaxing it with the learned potential PET-OMat"}, "ground_state": {"method": "r²SCAN", "program": "dft", "energy_above_hull_meV_per_atom": 6}, "notes_on_the_results": {"notes": ["By their coarse meshes of k-points, the list's energies can be several meV off.", "The crystal's relaxation began in space group P6/mmm with 13 atoms in the primitive cell, and didn't keep that symmetry.", "Spins are opposed in all of the Cr1–Cr2 pairs at 2.50 Å and in all of the Cr2–Cr2 pairs at 2.59 Å. The spins form (001) layers 1.1 to 1.5 Å apart, two up and two down. In the usual hexagonal axes of the undistorted crystal, they are (110) layers.", "This is the lowest state found from 31 collinear starts. The list's distances and energies, per Cr, are from rougher runs with fewer k-points, on one structure close to the final one. With the two compared states relaxed and with the full k-points, this state lies 189 meV per Cr below parallel spins. The list leaves out further states, from −186 up.", "By our own fit to the orders' energies, the Cr–Cr pairs at 2.62 Å favour opposed spins, yet this order has 1/3 of them parallel. So a non-collinear order, which this search leaves out, is likely to be lower."]}}